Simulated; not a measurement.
{"fragment": "CH3C(O)CHC(CH2)O", "formula": "C5H6O2", "face": "CoSi(100)", "about": "Part of a network of reactions for the thermal atomic layer deposition of CoSi on itself. The slab was cut from the crystal at rev-vdW-DF2's lattice (a = 4.419 Å), and is 7.5 Å thick, with its lowest 50% of atoms held and Co and Si outermost. In rev-vdW-DF2 it had the lowest surface energy, by only 1 to 3%, of 29 endings of 6 low-index faces that aren't polar, each in its smallest cell, at chemical potentials midway between those of the film's equilibria with its two neighbouring solids. In rev-vdW-DF2's tests of this slab with Cl, CO and an adatom, a finer k-mesh than the energies' moved an energy of adsorption by up to 0.008 eV (0.5%), a wider cell (where the site was the same) by 0.005 eV (0.3%), and more held layers by 0.01 eV (0.7%), where the percentages are of those energies' mean size. The clean slab has no moment in rev-vdW-DF2, but r²SCAN+rVV10 has a magnetic state that is 20 meV an atom lower, which isn't used.", "method": "Plane-wave PAW DFT. rev-vdW-DF2 made the structures and vibrations, from starts that learned potentials proposed, and r²SCAN+rVV10, optB88-vdW and RPBE are single points on those structures. optB88-vdW is close kin to rev-vdW-DF2, so their agreement shows little, and RPBE has no dispersion, so it binds large fragments too weakly. A star marks what is adsorbed. Each fragment is alone in its cell on a clean face, where a film that grows is crowded and rough. Energies are electronic, with no zero-point energy unless they say so. The slab is Co48Si48, with its lowest 48 atoms held, in a cell of 1.17 nm² by 25 Å, with a dipole correction. Its k-mesh is 2×2 shifted for structures and 3×3 for energies, which are extrapolated from a Gaussian smearing of 0.2 eV. Each energy had a search for lower electronic states. rev-vdW-DF2's also tested for a magnet, and the other methods have spin only where it found one. Free molecules and solids were relaxed in rev-vdW-DF2 too, in cells and meshes of their own, and each method has one cutoff for them and the slab. Atoms count as bonded within 1.22 times the sum of their covalent radii plus 0.1 Å, and hollows of different stacking aren't told apart. Wavenumbers are with the slab held still, so by the reduced mass the stretch of a bond to one of its atoms is too low, by up to about half where that atom is much the lighter.", "search": "The learned potential PET-MAD relaxed 112 starts, which were made by docking it at random sites. It then tried 96 changes to the lowest. Another learned potential relaxed 144 more starts. DFT relaxed 5 of the proposed structures.", "known_errors": ["Against 9 binding energies of H, O and small molecules on Ru, Rh and Ir, derived from measurements, the mean absolute error was 0.33 eV (29% of the mean size) in rev-vdW-DF2, 0.49 (43%) in r²SCAN+rVV10, 0.33 (29%) in optB88-vdW and 0.29 (25%) in RPBE. In rev-vdW-DF2, all of them were too strong. RPBE's error is mostly that of NH₃ and two alkanes, which it binds too weakly or not at all. In rev-vdW-DF2, 7 differences between them of over 0.2 eV (0.61 on average) were 25% off, and 100% had the right sign. So rev-vdW-DF2 missed our pass mark (0.2 eV and 25%, with differences under 50% off and 85% right in sign). Trends between faces are barely tested. No measured case had a halogen, a precursor or a large ligand, or was on Mo or a compound.", "A random 75 early fragments were searched again, about three times as hard and from another seed. In rev-vdW-DF2 that found a state over 0.1 eV lower (3% of a mean formation energy) in 6 of them, by at most 0.8 eV. The larger ones among them had had about 50 to 65 starts on PET-MAD, where later ones have 112."], "first_starts_that_became_something_else_on_PET-MAD": {"cyclo[C(CH3)CHC(O)CH2O]*": 2, "CH3C(O)CHCCH2* + O*": 1}, "formation_energy_eV": {"reaction": "5 CH4(g) + 2 H2O(g) → CH3C(O)CHC(CH2)O* + 9 H2(g)", "rev-vdW-DF2": 3.93, "r²SCAN+rVV10": 4.46, "optB88-vdW": 3.74, "RPBE": 6.19, "range": "2.45 eV, 53% of their mean size (0.72 eV without RPBE)", "signs": "agree"}, "in_rev-vdW-DF2": {"bonded": "C to 1 Co (×2); O to 1 Si (×2)", "bonds_to_the_slab_Å": {"C1–Co(s)": [2.06], "C4–Co(s)": [2.19], "O5–Si(s)": [1.71], "O13–Si(s)": [1.73]}, "own_bonds_Å": {"C1–C4": 1.41, "C4–O5": 1.4, "C4–C6": 1.46, "C6–C8": 1.36, "C8–C9": 1.49, "C8–O13": 1.36}, "bader_charge_e": -1.62, "bader_charges_e": {"C1": -0.12, "C4": 0.4, "O5": -1.3, "C6": -0.03, "C8": 0.55, "C9": 0.03, "O13": -1.34}, "work_function_eV": {"clean": 4.79, "with_it": 4.59}, "d_band_centre_of_the_bonded_atoms_when_clean_eV": -1.05, "largest_move_of_a_slab_atom_Å": 0.17, "poses_and_their_eV_above_it_on_the_structures_mesh": [["C to 1 Co (×2); O to 1 Si (×2)", 0.0], ["C to 1 Co (×3); O to 1 Si (×2)", 0.26], ["O to 1 Si (×2); C to 1 Co; C to 1 Co and 1 Si", 0.32], ["C to 1 Co; O to 1 Si; O to 1 Co", 0.53]], "structure_Å": "C1 0.00 0.00 1.96; H2 -0.54 0.84 2.40; H3 1.08 0.00 2.10; C4 -0.64 -1.26 1.92; O5 0.14 -2.42 1.80; C6 -1.97 -1.52 2.47; H7 -2.08 -2.49 2.97; C8 -3.03 -0.67 2.48; C9 -4.30 -0.91 3.23; H10 -4.29 -1.87 3.75; H11 -4.46 -0.10 3.97; H12 -5.16 -0.87 2.53; O13 -3.03 0.50 1.79; Co(s) -0.44 -0.28 -0.02; Si(s) 0.61 -2.46 0.15; Si(s) -2.56 0.73 0.15"}, "run_times": ["a search for a fragment's poses with the learned potential PET-MAD (109 atoms): 1,095 s on 16 vCPUs (AMD EPYC).", "relaxations with a learned potential, and not DFT (109 atoms): 27 s on one shared H100.", "rev-vdW-DF2 relaxation of a slab, 6 runs (96 to 109 atoms): 26 to 244 s each on 16 vCPUs (AMD EPYC).", "rev-vdW-DF2 single point on a slab, with a search for lower electronic states, 3 runs (96 to 109 atoms): 18 to 656 s each on 16 vCPUs (AMD EPYC).", "r²SCAN+rVV10 single point on a slab, with a search for lower electronic states, 2 runs (96 to 109 atoms): 173 to 209 s each on 16 vCPUs (AMD EPYC).", "optB88-vdW single point on a slab, with a search for lower electronic states, 2 runs (96 to 109 atoms): 42 to 99 s each on 16 vCPUs (AMD EPYC).", "RPBE single point on a slab, with a search for lower electronic states, 2 runs (96 to 109 atoms): 36 to 73 s each on 16 vCPUs (AMD EPYC).", "rev-vdW-DF2 force constants of an adsorbate by finite differences in the DFT code, 3 runs (109 atoms): 603 to 749 s each on 16 vCPUs (AMD EPYC)."]}